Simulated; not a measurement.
{"film": "amorphous In–Ga oxide (In:Ga = 1:2)", "defect": "one H in an oxygen vacancy", "method": "Plane-wave PAW DFT in VASP 6.6.1, with the potentials In_d, Ga_d_GW, Zn, O and H, at 450 eV, in a periodic amorphous cell of about 72 metal atoms, made self-consistent at the one k-point (¼, ¼, ¼). Each run begins with a rough one in PBEsol, which in a charged cell gives a BRMIX warning, as it starts from neutral atoms. Every run is a single point at a structure that r²SCAN relaxed in our DFT code, in a cell that a learned potential had quenched. A defect's structure is a minimum from a search about one site. It needn't be the lowest there, nor its charge the stable one. The cell has one defect for about 100 O, and a uniform background cancels any charge. Its O are matched to the perfect film's by the least movement, which also names any vacant site, and a distance from the defect is from the nearest of that site and its H. r²SCAN and LAK are meta-GGAs, and HSE06 is a screened hybrid. A hyperfine coupling, as ESR or ENDOR sees it, is between the cell's one unpaired electron and a nucleus, with the atoms at rest, scalar relativity and no spin–orbit coupling. It has an isotropic (Fermi contact) part and a dipolar one, and its principal values include both. The core's polarisation is included for O, and left out for the metals. The nuclear g-factors are 5.586 for ¹H, −0.758 for ¹⁷O, 1.231 for ¹¹⁵In, 1.344 for ⁶⁹Ga and 0.350 for ⁶⁷Zn, from PySCF's table. An atom's spin is that within its own sphere, so the atoms' spins add up to less than one, and H's small sphere holds only about 37% of a neutral H atom's. The spread is the share of the atoms over which the spin lies, by the participation ratio of their spins' sizes. The pattern's standard deviation is that in field of all the ESR lines together, resolved splittings included, from the couplings of all the cell's In, Ga and H, taken as those isotopes, over all directions, at a g of 2 and in a much greater field. It isn't one line's width, and where one nucleus gives most of it, ESR may see separate lines. In, Ga and Zn count as bonded to O within 2.65, 2.35 and 2.5 Å, and to H within 2.45, 2.2 and 2.25, and H to O within 1.3.", "film's_making": "The film is modelled by 8 cubic, periodic and stoichiometric cells of 180 atoms, with no surface and no hydrogen of their own. A learned potential cooled each from a melt, at 10 K/ps from 1,900 to 700 K, at no pressure. r²SCAN relaxed the cells to zero pressure, though a cube keeps a shear stress of about 1 GPa, and aged them: it put a vacancy (neutral, and +2) or a proton at each O, or a hydride beside each metal atom, relaxed, undid that and relaxed again, and kept any form that was over 0.04 eV lower with no O–O or metal–metal bond. A wider search can still find lower ones. A sputtered or ALD film isn't made so, and its structure may differ.", "known_errors": "Such a form is almost never the stable one, and many sites have none. Of about 2,100, 99% lay over the mean of the two neighbouring charges in HSE06, and a neutral H atom by 1.7 to 3.2 eV. In eight small radicals in r²SCAN, each element's largest principal values were on average within 3% of those of PySCF with all electrons. In another, whose spin lies in a p orbital of O, r²SCAN's isotropic part there was 50% too large, and HSE06's 4%. At a Zn with spin in its d shell, the core's term that is left out can exceed the isotropic coupling. In six defects' cells in r²SCAN, four k-points moved the largest isotropic coupling by at most 3%, though in three the gap closed, so a larger cell, which wasn't tried, might not hold the electron so. LAK's and HSE06's values are at r²SCAN's structure, and would differ at their own. No second code has repeated a film.", "lab_check": "Against the largest principal values at ten nuclei, of interstitial Zn in ZnSe, H in CaF₂, muonium in MgO and the radicals ZnH, GaO and InO, HSE06's median miss was 5%, with eight within 30%, which passes our bars of 15% and three quarters. r²SCAN's was 5%, and LAK's 6%. But the only Ga and In among them, in GaO and InO, were 46 and 68% too small in HSE06, 30 and 44% in r²SCAN, and 10 and 12% in LAK. We found no measured coupling of a vacancy, or in a film.", "series": "Hyperfine couplings: single H atoms in oxygen vacancies in amorphous In–Ga oxide (In:Ga = 1:2)", "cell": {"name": "cell 5, site 87", "atoms_with_no_defect": "In24 Ga48 O108", "side_Å": 13.04, "film's_density_g/cm³": 5.82}, "charge": "0", "hydrogen_is": "H on metal", "metals_about_the_vacant_site_in_the_perfect_film": "In2Ga2", "atoms_within_4_Å_of_the_defect_or_described_below,_by_their_numbers_in_this_cell,_xyz_in_Å": "the vacant site: 0.24 0.76 -0.29; H 179: 0.00 0.00 0.00; Ga 69: -0.96 1.96 0.19; In 12: -0.18 -0.61 -1.72; In 13: 1.83 -0.37 0.87; O 97: 0.59 1.11 -2.65; Ga 34: 2.03 1.83 -1.60; O 101: 2.73 1.42 0.04; O 153: 0.52 -1.97 1.67; O 93: 2.23 -1.13 -1.08; O 178: -2.58 0.88 0.32; O 132: -0.11 2.64 1.71; O 164: -2.19 -1.19 -1.57; O 112: 1.23 0.41 2.82; Ga 60: -3.13 -0.83 -0.02; O 79: -1.60 0.39 2.95; In 0: -1.29 -1.63 2.69; O 177: -2.16 3.32 -0.31; O 144: 1.63 3.58 -1.91; Ga 28: -0.16 1.62 3.28; O 175: 0.43 -2.05 -3.00; O 130: 0.48 -3.68 -0.83; Ga 37: 1.82 -2.83 -1.97; O 72: -3.11 -1.80 1.54; O 176: 3.21 1.13 -2.88; In 3: -3.72 5.43 1.19", "about_this_form": ["In r²SCAN this form's highest filled level lies over the conduction edge or within 0.3 eV of it, so in a larger cell the band may take its electrons."], "electrons": "one more than O²⁻, OH⁻, H⁻ and H₂ need", "spin's_spread": {"r²SCAN": 0.022, "LAK": 0.022, "HSE06": 0.02}, "atom_with_the_most_spin_in_its_sphere": {"r²SCAN": "Ga 69", "LAK": "Ga 69", "HSE06": "Ga 69"}, "nuclei,_which_are_any_H_and_the_atoms_with_the_most_spin_or_contact_density": [{"nucleus": "¹H of atom 179", "neighbours_(and_how_many_O_each_metal_has)": "In at 1.84 Å (4 O), In at 2.05 Å (5 O), Ga at 2.19 Å (3 O); nearest O at 2.64 and 2.72 Å", "spin_in_s,_p_and_d": {"r²SCAN": "0.019 0.003 0.000", "LAK": "0.016 0.003 0.000", "HSE06": "0.016 0.003 0.000"}, "isotropic_coupling_MHz": {"r²SCAN": 75.6, "LAK": 66.1, "HSE06": 62.8}, "principal_values_MHz": {"r²SCAN": [67.5, 69.1, 90.2], "LAK": [57.6, 58.9, 81.6], "HSE06": [54.3, 55.8, 78.3]}}, {"nucleus": "⁶⁹Ga of atom 69", "neighbours": "O at 1.87, 1.88 and 1.95 Å; H at 2.19 Å; nearest metal Ga at 2.72 Å", "from_the_defect_Å": 1.77, "in_the_perfect_film": "O at 1.83, 1.85, 1.85 and 1.87 Å; nearest metal Ga at 2.74 Å", "moved_from_there_Å": 0.38, "spin_in_s,_p_and_d": {"r²SCAN": "0.188 0.119 0.001", "LAK": "0.197 0.121 -0.001", "HSE06": "0.197 0.121 0.005"}, "isotropic_coupling_MHz": {"r²SCAN": 3750, "LAK": 3986, "HSE06": 3888}, "principal_values_MHz": {"r²SCAN": [3677, 3678, 3894], "LAK": [3907, 3909, 4142], "HSE06": [3812, 3814, 4039]}}, {"nucleus": "¹⁷O of atom 177", "neighbours_(and_how_many_O_each_metal_has)": "Ga at 1.86 Å (4 O), Ga at 1.88 Å (3 O), Ga at 2.00 Å (5 O)", "from_the_defect_Å": 3.51, "in_the_perfect_film": "Ga at 1.84 Å (4 O), Ga at 1.86 Å (4 O), Ga at 2.00 Å (5 O)", "moved_from_there_Å": 0.27, "spin_in_s,_p_and_d": {"r²SCAN": "0.005 0.049 0.000", "LAK": "0.005 0.053 0.000", "HSE06": "0.005 0.049 0.000"}, "isotropic_coupling_MHz": {"r²SCAN": -47.4, "LAK": -48.0, "HSE06": -46.2}, "principal_values_MHz": {"r²SCAN": [-36.9, -37.1, -68.3], "LAK": [-37.3, -37.6, -69.0], "HSE06": [-35.5, -35.6, -67.4]}}, {"nucleus": "¹⁷O of atom 132", "neighbours_(and_how_many_O_each_metal_has)": "Ga at 1.87 Å (5 O), Ga at 1.87 Å (3 O), Ga at 1.88 Å (4 O)", "from_the_defect_Å": 2.77, "in_the_perfect_film": "Ga at 1.83 Å (4 O), Ga at 1.87 Å (5 O), Ga at 1.88 Å (4 O)", "moved_from_there_Å": 0.07, "spin_in_s,_p_and_d": {"r²SCAN": "0.010 0.043 0.000", "LAK": "0.009 0.048 0.000", "HSE06": "0.010 0.044 0.000"}, "isotropic_coupling_MHz": {"r²SCAN": -89, "LAK": -88, "HSE06": -89}, "principal_values_MHz": {"r²SCAN": [-80, -80, -107], "LAK": [-79, -79, -107], "HSE06": [-79, -80, -108]}}, {"nucleus": "¹¹⁵In of atom 12", "neighbours": "O at 2.02, 2.10, 2.10 and 2.55 Å; H at 1.84 Å; nearest metal Ga at 2.99 Å", "from_the_defect_Å": 1.84, "in_the_perfect_film": "O at 2.01, 2.08, 2.09, 2.12 and 2.56 Å; nearest metal Ga at 3.06 Å", "moved_from_there_Å": 0.22, "spin_in_s,_p_and_d": {"r²SCAN": "0.008 0.016 0.004", "LAK": "0.007 0.016 0.004", "HSE06": "0.009 0.017 0.004"}, "isotropic_coupling_MHz": {"r²SCAN": 276, "LAK": 225, "HSE06": 258}, "principal_values_MHz": {"r²SCAN": [254, 257, 317], "LAK": [203, 207, 266], "HSE06": [236, 238, 300]}}, {"nucleus": "¹¹⁵In of atom 13", "neighbours": "O at 2.12, 2.13, 2.17, 2.19 and 2.22 Å; H at 2.05 Å; nearest metal In at 2.97 Å", "from_the_defect_Å": 2.05, "in_the_perfect_film": "O at 2.14, 2.14, 2.16, 2.19, 2.20 and 2.23 Å; nearest metal In at 2.97 Å", "moved_from_there_Å": 0.11, "spin_in_s,_p_and_d": {"r²SCAN": "0.004 0.004 0.002", "LAK": "0.004 0.004 0.002", "HSE06": "0.005 0.004 0.002"}, "isotropic_coupling_MHz": {"r²SCAN": 115, "LAK": 117, "HSE06": 137}, "principal_values_MHz": {"r²SCAN": [109, 110, 128], "LAK": [110, 111, 130], "HSE06": [130, 131, 151]}}, {"nucleus": "¹¹⁵In of atom 3", "neighbours": "O at 2.09, 2.14, 2.14, 2.17 and 2.26 Å; nearest metal Ga at 3.07 Å", "from_the_defect_Å": 6.3, "in_the_perfect_film": "O at 2.08, 2.12, 2.14, 2.18 and 2.24 Å; nearest metal Ga at 3.07 Å", "moved_from_there_Å": 0.05, "spin_in_s,_p_and_d": {"r²SCAN": "0.002 0.000 0.000", "LAK": "0.002 0.000 0.000", "HSE06": "0.001 0.000 0.000"}, "isotropic_coupling_MHz": {"r²SCAN": 70.1, "LAK": 43.6, "HSE06": 37.9}, "principal_values_MHz": {"r²SCAN": [69.2, 69.7, 71.4], "LAK": [42.7, 43.3, 44.9], "HSE06": [37.0, 37.4, 39.1]}}], "ESR_pattern's_standard_deviation_mT": {"whole": {"r²SCAN": 153.3, "LAK": 161.5, "HSE06": 158.4}, "without_the_nucleus_that_adds_most": {"r²SCAN": 32.4, "LAK": 27.0, "HSE06": 30.7}}, "run_times": ["r²SCAN single point with spin, and hyperfine couplings, in VASP (180 atoms): 1,774 s on 16 vCPUs (Intel Xeon).", "LAK single point with spin, and hyperfine couplings, in VASP (180 atoms): 1,878 s on 16 vCPUs (AMD EPYC).", "HSE06 single point with spin, and hyperfine couplings, in VASP (180 atoms): 4,502 s on 32 vCPUs (AMD EPYC)."]}